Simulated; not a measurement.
{"formula": "CdGeP2", "space_group": "I-42d", "property": "point defect", "of": {"defect": "O on P's site"}, "method": {"name": "HSE06 supercell at one k-point, with the atoms held where r²SCAN left them after a search in PBEsol, and corrected for its size", "program": "VASP 6.6.1, with our DFT code for the band gap and the permittivities, and pydefect 0.10.1 for the correction", "known_error": "Twenty donors' levels were 0.13 eV from measured ones on average, but the eight deeper than 0.1 eV were 0.3 off and the worst 1.2."}, "notes": ["Charges from +1 to −1 were calculated, in a supercell of 48 atoms whose images lie 10.6 Å apart. There, at one mean-value k-point, away from Γ, VASP relaxed eight defect structures with PBEsol, and then, with r²SCAN, the best at each charge that the defect held. A relaxation stops, often at its first step in the second functional, once it is predicted to gain under 4 meV more in the first or 8 meV in the second, and that gain is counted. One that runs out of steps may have up to 50 meV left. The size correction (after Kumagai and Oba) uses a static permittivity of 13.2 to 13.3 by axis.", "Only the nearest neighbours are listed, so longer bonds may be left out.", "The remaining notes are on the crystal's structure and ground state.", "The gap in r²SCAN is typically 20 to 30% too narrow, by our tests."], "values": {"host_band_gap_eV": 1.67, "stable_charges": [1, -1], "further_charges_may_be_stable": true, "transition_levels": [{"charges": "+1/-1", "above_valence_band_eV": 0.95, "below_conduction_band_eV": 0.72}]}, "structure": {"cell": {"a": 5.76, "c": 10.828}, "sites": [["Cd", "4a", 0, 0, 0], ["Ge", "4b", 0, 0, 0.5], ["P", "8d", 0.2834, 0.25, 0.125]], "relaxed_in": "r²SCAN", "starting_structure": "a measured one from the Crystallography Open Database"}, "ground_state": {"method": "r²SCAN", "program": "our DFT code", "energy_above_hull_meV_per_atom": 0, "magnetic_order": "none"}, "notes_on_the_results": {"notes": ["VASP then ran HSE06 on three of the defect's structures and on the perfect cell, with the atoms held. Those are the states that were stable in r²SCAN or might become so, and the hybrid hasn't tested any other charge. The valence-band top is the perfect cell's highest level, moved by r²SCAN's step from its k-point to the true top, and the gap of 1.7 eV is HSE06's by our DFT code.", "As the Fermi level rises through the gap, the defect's charge goes from +1 to −1. (+1/−1) lies 0.95 eV above the valence-band top and 0.72 eV below the conduction-band bottom. It takes more than one electron at once, but there the charge 0 lies 0.07 eV higher, so near that a negative U isn't shown.", "Counting from the valence-band top, the study from r²SCAN's energies, in the same gap, has (+1/0) at 0.82 eV; (0/−1) at 0.86 eV.", "At a charge of +1, it has 2 Ge at 1.90 Å, where P had 2 Ge at 2.34 Å and 2 Cd at 2.56 Å, and lies 0.5 Å off the site. At a charge of −1, it has 1 Ge at 1.80 Å and 2 Cd at 2.29 Å, where P had 2 Ge at 2.34 Å and 2 Cd at 2.56 Å, and lies 0.8 Å off the site."]}, "run_times": {"this_property": ["Our DFT code, r²SCAN single point (8 atoms, 75 k-points): 7 s on 4 vCPUs (Intel Xeon).", "Our DFT code, HSE06 single point with band energies (8 atoms, 75 k-points, bands at 3 k-points): 31 s on 16 vCPUs (AMD EPYC).", "Our DFT code, r²SCAN single point with band energies (8 atoms, 5×5×5 k-mesh, bands at 4 k-points): 11 s on 4 vCPUs (Intel Xeon).", "Our DFT code, r²SCAN DFPT Γ-point phonons, permittivity and Born charges with their ground state (8 atoms, 147 k-points, 256-point k-mesh for the field's response in a reduced basis): 2.2 min on 16 vCPUs (AMD EPYC).", "Our DFT code, r²SCAN DFPT permittivity and Born charges with their ground state (8 atoms, 600 k-points, 1,152-point non-uniform k-mesh for the field's response in a reduced basis): 15 min on 16 vCPUs (Intel Xeon).", "pydefect, finite-size charge corrections, 9 runs: 2 s each on 4 vCPUs, summing to 18 s.", "Its runs, timed or not, include those on the perfect crystal, and the semilocal search for the defect's structures."]}}